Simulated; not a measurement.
{"formula": "Sc4Au2O", "space_group": "I4/mmm", "property": "Bader charges", "method": {"name": "r²SCAN, with Bader's analysis of the density", "program": "our DFT code", "known_error": "In our tests on over 100 crystals, our DFT code's and VASP's mean charges of an element differed by 0.01 e in the median, and by about 0.3 e at most, in perchlorates, where our DFT code's match a calculation with all the electrons."}, "notes": ["A Bader charge is not an oxidation state: in a salt it's usually smaller, and in an alloy it also counts how the atoms share the space.", "Our own script averages the atoms' charges, and gives any maximum of the density on a bond between two like atoms of a non-metal or metalloid to those atoms.", "Electrons between the atoms, as in an electride, count as an atom's unless the density has a maximum there.", "The values leave out spin–orbit coupling."], "caution": "The crystal's structure or ground state is in some doubt; see the notes after the results.", "structure": {"cell": {"a": 4.315, "c": 13.904}, "sites": [["Sc", "4c", 0, 0.5, 0], ["Sc", "4e", 0, 0, 0.1779], ["Au", "4e", 0, 0, 0.3686], ["O", "2a", 0, 0, 0]], "relaxed_in": "r²SCAN", "starting_structure": "a calculated one from the Alexandria database"}, "values": {"mean_charges_e": {"Sc": 1.61, "Au": -2.46, "O": -1.51}, "mean_basin_volumes_Å3": {"Sc": 11.4, "Au": 35.8, "O": 12.1}}, "ground_state": {"method": "r²SCAN", "program": "our DFT code", "energy_above_hull_meV_per_atom": 90, "magnetic_order": "ferromagnetic", "kind_of_order_is_decided_in_this_method": false}, "notes_on_the_results": {"notes": ["The remaining notes are on the crystal's structure and ground state.", "The magnetic order is undecided, since a rougher run with opposed spins, which are slight within the atomic spheres, ended near or below parallel spins and wasn't followed up. DFT often gives a metal weak moments that the real one lacks, so this one's may not be real.", "The moments vanish in a run with spin–orbit coupling, so the magnetic order that is given may exist only without it."]}, "run_times": {"this_property": ["Our DFT code, r²SCAN single point with Bader charges (7 atoms, 800 k-points, spin-polarised): 1.8 min on 4 vCPUs (Intel Xeon)."]}}